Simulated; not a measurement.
{"formula": "Hf2VPd9", "space_group": "P4/mmm", "property": "relaxed structure and formation energy", "method": {"name": "r²SCAN", "program": "dft", "known_error": "On magnetic metals in our tests, it missed measured formation enthalpies by 0.08 eV per atom and volumes by 2% on average. Its competing phases and elements may have used any of our builds. Put on one zero, their energies agreed within 0.13 meV per atom in nine of ten, but about one magnetic run in fifty ended in another state."}, "notes": ["A learned potential took the relaxation's first steps, and DFT finished it. No distortion of lower symmetry was looked for, except any that an order of spins or orbitals brings, so the crystal may be unstable against one.", "The values with spin–orbit coupling rest on a further run, with no atom moved and the spins started along c. All the others leave it out.", "The hull is built from a list of measured and predicted phases of these elements, in the same method. Most of those were relaxed by a learned potential and then loosely by DFT, which in a few left the potential's cell as it was.", "In our tests the cohesive energies of 22 transition metals missed by 0.4 eV per atom on average, and a compound carries its elements' errors in proportion.", "The states at the Fermi level are averaged over about 0.1 eV.", "A label such as Pd1 counts that element's sites, in the structure's order.", "The formation energy is relative to hcp Hf, bcc V and fcc Pd (ferromagnetic in r²SCAN, unlike the real metal; the moments lower that metal by about 10 meV per Pd atom).", "Our list of phases has no other structure of this formula, so none was compared.", "r²SCAN can give a metal moments that are too large, or that the real one lacks, and can choose the wrong order."], "caution": "Some of these results are doubtful; see the notes after them.", "structure": {"cell": {"a": 3.955, "c": 11.839}, "sites": [["Hf", "2g", 0, 0, 0.3289], ["V", "1a", 0, 0, 0], ["Pd", "1c", 0.5, 0.5, 0], ["Pd", "2e", 0, 0.5, 0.5], ["Pd", "2h", 0.5, 0.5, 0.3322], ["Pd", "4i", 0, 0.5, 0.1635]], "relaxed_in": "r²SCAN", "before_relaxation": {"source": "a calculated one from the Alexandria database", "space_group": "P4/mmm", "cell": {"a": 3.982, "c": 11.93}, "sites": [["Hf", "2g", 0, 0, 0.3289], ["V", "1a", 0, 0, 0], ["Pd", "1c", 0.5, 0.5, 0], ["Pd", "2e", 0, 0.5, 0.5], ["Pd", "2h", 0.5, 0.5, 0.332], ["Pd", "4i", 0, 0.5, 0.1634]]}}, "values": {"formation_energy_eV_per_atom": -0.681, "energy_above_hull_meV_per_atom": 0, "cohesive_energy_eV_per_atom": 5.21, "band_gap_eV": 0.0, "states_at_fermi_level_per_eV_per_atom": 0.24, "unenhanced_sommerfeld_coefficient_mJ_per_K2_per_mol_of_atoms": 0.57, "density_g_per_cm3": 12.25, "volume_Å3_per_atom": 15.43, "magnetic_order": "ferromagnetic", "kind_of_order_is_decided_in_this_method": false, "net_moment_μB_per_formula_unit": 1.77, "formation_energy_with_spin_orbit_eV_per_atom": -0.68, "band_gap_with_spin_orbit_eV": 0.0, "states_at_fermi_level_with_spin_orbit_per_eV_per_atom": 0.26, "dimensions_of_bonding": 3, "is_polar": false, "nearest_neighbours_Å": {"Pd–Pd": 2.77, "V–Pd": 2.77, "Hf–Pd": 2.78}, "neighbours": {"Hf": "12 Pd (4 at 2.78, 4 at 2.80 and 4 at 2.83 Å) [cuboctahedron]", "V": "12 Pd (8 at 2.77 and 4 at 2.80 Å) [cuboctahedron]", "Pd1": "8 Pd at 2.77 Å and 4 V at 2.80 Å [cuboctahedron]", "Pd2": "8 Pd at 2.80 Å and 4 Hf at 2.83 Å [cuboctahedron]", "Pd3": "4 Hf at 2.80 Å and 8 Pd (4 at 2.80 and 4 at 2.81 Å) [cuboctahedron]", "Pd4": "2 V at 2.77 Å, 8 Pd (2 at 2.77, 4 at 2.80 and 2 at 2.81 Å) and 2 Hf at 2.78 Å [cuboctahedron]"}, "shortest_distances_of_other_pairs_Å": {"Hf–V": 3.89, "Hf–Hf": 3.95, "V–V": 3.95}, "lowest_mixture_of_other_formulas": [{"formula": "HfPd3", "space_group": "P6_3/mmc", "share_of_atoms": 0.667, "formation_energy_eV_per_atom": -0.881, "structure_is_from": "the Materials Project"}, {"formula": "VPd3", "space_group": "I4/mmm", "share_of_atoms": 0.333, "formation_energy_eV_per_atom": -0.278, "structure_is_from": "the Materials Project"}], "energy_above_that_mixture_meV_per_atom": -1}, "notes_on_the_results": {"notes": ["The magnetic order is undecided, since the lowest states are too close to rank with confidence."]}, "run_times": {"relaxation_and_ground_state": ["The learned potential PET-OMat, first guess at the structure, which DFT may not use (12 atoms): 9 s on 4 vCPUs (AMD EPYC).", "r²SCAN single point, 3 runs (12 atoms): from 18 s (256 k-points, light settings) to 31 s (256 k-points, spin-polarised, light settings) on 4 vCPUs (Intel Xeon), summing to 75 s.", "r²SCAN single point, 8 runs (spin-polarised): from 20 s (24 atoms, 128 k-points, light settings) to 97 s (24 atoms, 324 k-points) on 16 vCPUs, summing to 5.3 min.", "r²SCAN relaxation, 5 runs (spin-polarised, 4 steps): from 18 s (12 atoms, 196 k-points) to 3.3 min (24 atoms, 324 k-points) on 16 vCPUs (Intel Xeon), summing to 6.2 min.", "r²SCAN relaxation (24 atoms, 98 k-points, spin-polarised, 4 steps): 18 min on 16 vCPUs (Intel Xeon).", "r²SCAN relaxation (24 atoms, 324 k-points, spin-polarised, 4 steps): 14 min on 32 vCPUs (Intel Xeon).", "r²SCAN single point, 2 runs (24 atoms, 324 k-points, spin-polarised): 12 to 16 min each on 16 vCPUs (Intel Xeon).", "r²SCAN single point with band energies (12 atoms, 648 k-points, bands at 126 k-points, spin-polarised): 56 s on 16 vCPUs (Intel Xeon).", "r²SCAN single point with density of states (12 atoms, 128 k-points, 1,024-point k-mesh for the density of states, spin-polarised): 39 s on 16 vCPUs (Intel Xeon).", "r²SCAN+SOC single point with density of states (12 atoms, 128 k-points, 1,024-point k-mesh for the density of states): 90 s on 16 vCPUs (Intel Xeon).", "Together these used 24 vCPU-hours."]}}